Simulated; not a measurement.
{"formula": "Ca3MoO6", "space_group": "R-3", "property": "relaxed structure and formation energy", "method": {"name": "r²SCAN", "program": "dft", "known_error": "On oxides and halides in our tests, it missed measured formation enthalpies by 0.07 eV per atom and volumes by 1% on average. Its competing phases and elements may have used one too. Put on one zero, their energies agreed within 0.13 meV per atom in nine of ten, but about one magnetic run in fifty ended in another state."}, "notes": ["A learned potential took the relaxation's first steps, and DFT finished it. No distortion of lower symmetry was looked for, except any that an order of spins or orbitals brings, so the crystal may be unstable against one.", "The hull is built from a list of measured and predicted phases of these elements, in the same method. Most of those were relaxed by a learned potential and then loosely by DFT, which in a few left the potential's cell as it was.", "In our tests the cohesive energies of 22 transition metals missed by 0.4 eV per atom on average, and a compound carries its elements' errors in proportion.", "A label such as Mo1 counts that element's sites, in the structure's order.", "The formation energy is relative to fcc Ca, bcc Mo and O₂ molecules.", "Our list of phases has no other structure of this formula, so none was compared.", "The gap in r²SCAN is typically 20 to 30% too narrow, by our tests."], "structure": {"cell": {"a": 9.346, "c": 10.939}, "sites": [["Ca", "18f", 0.0422, 0.2699, 0.2047], ["Mo", "3a", 0, 0, 0], ["Mo", "3b", 0, 0, 0.5], ["O", "18f", 0.0264, 0.1776, 0.8962], ["O", "18f", 0.027, 0.1851, 0.4037]], "relaxed_in": "r²SCAN", "before_relaxation": {"source": "a calculated one from the Alexandria database", "space_group": "R-3", "cell": {"a": 9.451, "c": 11.09}, "sites": [["Ca", "18f", 0.0416, 0.2689, 0.2053], ["Mo", "3a", 0, 0, 0], ["Mo", "3b", 0, 0, 0.5], ["O", "18f", 0.0265, 0.1784, 0.8955], ["O", "18f", 0.0283, 0.1866, 0.4036]]}}, "values": {"formation_energy_eV_per_atom": -2.941, "energy_above_hull_meV_per_atom": 0, "cohesive_energy_eV_per_atom": 5.83, "band_gap_eV": 2.99, "gap_is_direct": true, "least_direct_gap_eV": 2.99, "density_g_per_cm3": 3.76, "volume_Å3_per_atom": 13.79, "magnetic_order": "none", "dimensions_of_bonding": 3, "is_polar": false, "nearest_neighbours_Å": {"Mo–O": 1.92, "Ca–O": 2.3}, "neighbours": {"Ca": "6 O at 2.30 to 2.43 Å", "Mo1": "6 O at 1.92 Å [MoO₆ octahedron]", "Mo2": "6 O at 1.93 Å [MoO₆ octahedron, angles 87 to 93°]", "O1": "1 Mo at 1.92 Å and 3 Ca (1 at 2.31, 1 at 2.34 and 1 at 2.36 Å)", "O2": "1 Mo at 1.93 Å and 3 Ca (1 at 2.30, 1 at 2.35 and 1 at 2.43 Å)"}, "shortest_distances_of_other_pairs_Å": {"Ca–Mo": 3.25, "Ca–Ca": 3.43}, "lowest_mixture_of_other_formulas": [{"formula": "CaMoO4", "space_group": "I4_1/a", "share_of_atoms": 0.6, "formation_energy_eV_per_atom": -2.755, "structure_is_from": "the Materials Project"}, {"formula": "CaO", "space_group": "Fm-3m", "share_of_atoms": 0.4, "formation_energy_eV_per_atom": -3.219, "structure_is_from": "the Materials Project"}], "energy_above_that_mixture_meV_per_atom": -1}, "notes_on_the_results": {"notes": ["Through its 6 O, Ca shares edges with 4 Ca and 2 Mo, and corners with 4 Ca (Ca–O–Ca 113 to 120°) and 2 Mo. Through its 6 O, each Mo shares edges with 6 Ca, and corners with 6 Ca.", "The relaxed crystal is itself among the listed phases, one from Alexandria.", "No moments survive from a start with parallel spins.", "The band gap is direct, at the zone-boundary point k = (0.5, 0.5, 0). Here k is in the reciprocal axes of the conventional cell."]}, "run_times": {"relaxation_and_ground_state": ["The learned potential PET-MAD, first guess at the structure, which DFT may not use (20 atoms): 15 s on 4 vCPUs (AMD EPYC).", "r²SCAN single point, 2 runs (20 atoms): 20 s (128 k-points) and 24 s (54 k-points, spin-polarised) on 4 vCPUs (Intel Xeon).", "r²SCAN relaxation (20 atoms, 54 k-points, 4 steps): 17 s on 4 vCPUs (Intel Xeon).", "r²SCAN single point with band energies, 2 runs (20 atoms, 54 k-points): 18 s (bands at 33 k-points) and 22 s (bands at 55 k-points) on 4 vCPUs (Intel Xeon 6975P-C).", "Together these used 7.7 vCPU-minutes."]}}